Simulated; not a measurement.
{"material": "amorphous Fe₅₅Co₃₄Ta₁₁", "nominal_atomic_percent": {"Co": 34.0, "Fe": 55.0, "Ta": 11.0}, "how_its_cells_were_made": "The learned potential PET-OMat-S 1.0 cooled 4 melts of about 100 atoms (starting temperature 1700 to 1900 K) at 14 to 130 K/ps, with its pressure corrected to DFT's, to 45% of their starting temperature, and then to 300 K in a few ps. VASP, in r²SCAN at one k-point, with collinear spin from a ferromagnetic start, then relaxed each glass's atoms and volume at 0 K. So fast a quench leaves more disorder than a real glass has, and the composition may really crystallise or unmix.", "cell": "Number 3 of 4. One cell's values scatter about the glass's.", "atoms_in_the_cell": {"Co": 33, "Fe": 54, "Ta": 11}, "structure": {"method": "A learned potential's quench, relaxed in r²SCAN by VASP.", "cubic_cell_side_angstrom": 10.64, "positions_angstrom": {"Co": [[1.01, 7.41, 6.02], [6.56, 8.52, 2.05], [5.54, 1.71, 9.35], [9.35, 7.35, 9.42], [6.1, 5.21, 5.94], [8.12, 6.73, 3.1], [4.07, 10.33, 10.04], [3.94, 7.32, 1.89], [1.75, 6.22, 1.41], [8.15, 0.97, 10.2], [7.17, 7.94, 8.4], [7.39, 0.8, 4.85], [3.87, 6.02, 10.35], [5.41, 9.81, 3.87], [9.65, 1.34, 6.16], [10.62, 1.41, 8.26], [2.1, 10.49, 0.76], [7.28, 7.23, 5.91], [10.57, 5.64, 7.61], [2.76, 0.16, 3.06], [9.31, 7.6, 7.15], [1.83, 5.31, 5.73], [7.75, 7.0, 0.62], [9.29, 2.27, 1.51], [9.0, 5.5, 5.59], [9.4, 4.25, 3.5], [6.42, 10.15, 8.73], [3.98, 4.63, 6.67], [3.75, 6.96, 5.98], [4.03, 0.1, 7.8], [2.65, 3.03, 5.53], [0.2, 4.4, 1.48], [9.26, 3.54, 7.69]], "Fe": [[3.87, 8.37, 8.42], [0.04, 3.54, 5.64], [5.98, 1.06, 6.65], [5.24, 3.82, 0.21], [7.48, 8.92, 4.23], [3.83, 0.63, 5.3], [2.63, 6.6, 3.73], [1.84, 1.15, 6.89], [8.07, 9.7, 6.46], [5.38, 2.87, 5.1], [6.08, 10.57, 0.52], [7.93, 1.47, 7.88], [4.1, 4.8, 4.28], [7.88, 5.54, 7.74], [4.03, 2.34, 7.36], [2.68, 1.88, 9.6], [0.21, 10.63, 2.38], [6.71, 2.13, 1.03], [2.56, 9.18, 6.52], [0.82, 7.93, 8.34], [9.76, 2.0, 3.78], [9.48, 7.98, 4.96], [5.4, 1.2, 3.01], [10.48, 0.54, 0.07], [2.63, 6.25, 8.09], [0.12, 9.78, 6.52], [8.19, 9.24, 0.19], [6.55, 5.56, 9.79], [2.64, 8.1, 10.5], [7.0, 4.91, 3.91], [3.37, 2.46, 3.44], [9.16, 5.19, 9.82], [7.99, 3.2, 5.68], [1.24, 1.13, 4.6], [3.38, 8.84, 4.26], [7.45, 2.6, 3.35], [4.1, 4.19, 8.89], [9.99, 6.6, 1.14], [9.54, 10.34, 4.44], [9.52, 8.6, 2.5], [1.72, 8.5, 2.15], [1.49, 4.07, 3.62], [4.06, 1.73, 1.02], [4.2, 9.6, 1.72], [2.27, 4.08, 10.53], [0.97, 9.11, 4.28], [0.14, 8.71, 0.18], [3.36, 4.6, 1.93], [7.6, 3.3, 9.65], [5.77, 5.93, 1.64], [5.34, 6.42, 7.86], [6.24, 3.59, 7.66], [5.44, 3.59, 2.57], [0.91, 5.96, 9.85]], "Ta": [[1.63, 3.72, 7.88], [7.94, 4.47, 1.39], [5.52, 8.06, 10.41], [0.14, 6.33, 3.63], [5.44, 9.03, 6.33], [9.32, 9.83, 8.65], [1.68, 10.17, 8.92], [8.0, 0.18, 2.31], [5.46, 7.12, 4.0], [1.46, 2.19, 1.68], [10.4, 3.06, 10.04]]}}, "density": {"method": "The volume that VASP's r²SCAN gave after the learned potential's quench.", "known_error": "Against 31 measured amorphous metals it was 3% high on average, and its root-mean-square error in a change was 9%.", "g_per_cm3": 9.58}}